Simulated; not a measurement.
{"formula": "KInZrCl6", "space_group": "P-31c", "property": "band gap", "method": {"name": "HSE06, without phonons or spin–orbit coupling, but for the values that name the coupling", "program": "dft", "known_error": "In our tests on 31 oxides and halides of Zn, Cd, Ga, In, Ge, Sn or Sb, HSE06's gap was nearly always narrower than the measured one, by 0.55 eV on average."}, "structure": {"cell": {"a": 7.502, "c": 11.479}, "sites": [["K", "2c", "1/3", "2/3", 0.25], ["In", "2b", 0, 0, 0], ["Zr", "2d", "2/3", "1/3", 0.25], ["Cl", "12i", 0.0619, 0.3973, 0.626]], "relaxed_in": "r²SCAN+rVV10", "starting_structure": "a calculated one from the Alexandria database"}, "values": {"band_gap_eV": 3.08, "gap_type": "indirect", "valence_top_at": "Γ", "conduction_bottom_at": "M", "least_direct_gap_eV": 3.26, "least_direct_gap_at": "Γ", "band_gap_with_spin_orbit_eV": 3.07}, "ground_state": {"method": "r²SCAN+rVV10", "program": "dft", "energy_above_hull_meV_per_atom": 53, "band_gap_eV": 2.42, "magnetic_order": "none"}, "notes_on_the_results": {"notes": ["The gap with spin–orbit coupling is HSE06's, less the 0.01 eV that the coupling takes from the gap in r²SCAN on this structure."]}, "run_times": {"this_property": ["HSE06 single point with band energies (18 atoms, 18 k-points, bands at 3 k-points): 30 s on 16 vCPUs (Intel Xeon).", "r²SCAN single point, 2 runs (18 atoms): 9 s (18 k-points) and 23 s (81 k-points) on 4 vCPUs (Intel Xeon).", "r²SCAN single point with band energies (18 atoms, 18 k-points, bands at 25 k-points): 9 s on 16 vCPUs (Intel Xeon).", "r²SCAN single point with band energies (18 atoms, 18 k-points, bands at 9 k-points): 15 s on 4 vCPUs (Intel Xeon).", "r²SCAN+SOC single point with band energies (18 atoms, 18 k-points, with a search for the band edges over many further k-points): 15 s on 16 vCPUs (Intel Xeon).", "Together these used 18 vCPU-minutes.", "Of these, the runs added for a study of the band edges with spin–orbit coupling (methods run: r²SCAN, r²SCAN+SOC) used 9.5 vCPU-minutes.", "A calculation may also rest on runs that weren't added for it."]}}